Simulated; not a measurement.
{"formula": "LaRhF6", "space_group": "R-3", "property": "band gap under pressure", "method": {"name": "r²SCAN, from cells of slightly less and more volume with the shape and atoms relaxed, at 0 K", "program": "dft", "known_error": "In our tests of r²SCAN on nine mostly stiff crystals without moments, the gap's dE/d ln V was on average 1.0 eV from the measured one and its dE/dP 7 meV per GPa, though a soft crystal's error per GPa can be many times that."}, "notes": ["The remaining notes are on the crystal's structure and ground state.", "In our tests on compounds of Rh, Ir, Pd, Pt or Au with oxygen or a halogen, the gap in r²SCAN was typically 30 to 50% narrower than HSE06's, which may itself be too wide."], "caution": "Some of these results are doubtful; see the notes after them.", "structure": {"cell": {"a": 5.312, "c": 15.216}, "sites": [["La", "3a", 0, 0, 0], ["Rh", "3b", 0, 0, 0.5], ["F", "18f", 0.0406, 0.3617, 0.2439]], "relaxed_in": "r²SCAN", "starting_structure": "a calculated one, made by putting other elements into a structure from the Materials Project or the Crystallography Open Database and relaxing it with the learned potential PET-OMat"}, "values": {"gap_slope_with_pressure_meV_per_GPa": 27.1, "gap_slope_with_log_volume_eV": -0.44, "least_direct_gap_slope_with_log_volume_eV": -0.74, "hydrostatic_bulk_modulus_GPa": 16.4}, "ground_state": {"method": "r²SCAN", "program": "dft", "energy_above_hull_meV_per_atom": 91, "band_gap_eV": 2.62, "magnetic_order": "none"}, "notes_on_the_results": {"notes": ["With 2% less and more volume (steps of 0.02 in ln V), and the shape and atoms relaxed, the pressure changes by +0.38 and −0.28 GPa, which is a bulk modulus of 16.4 GPa. Each 1% of volume changes a by 0.50% and c by −0.01%.", "The r²SCAN gap changes by +9 meV when squeezed and by −8 meV when stretched, so dE/d ln V is −0.44 eV and dE/dP is 27.1 meV per GPa.", "The least direct gap changes by +15 meV when squeezed and by −15 meV when stretched, so its dE/d ln V is −0.74 eV and its dE/dP is 45.2 meV per GPa.", "A slope of under 1 eV in the volume is within the method's error, so even its sign is unsure."]}, "run_times": {"this_property": ["r²SCAN relaxation in a fixed cell, 7 runs (8 atoms, 7×7×7 k-mesh): from 6 s (2 steps) to 10 s (4 steps) on 16 vCPUs (AMD EPYC), summing to 54 s.", "r²SCAN single point with band energies, 3 runs (8 atoms, bands at 52 k-points): from 7 s (98 k-points) to 7 s (81 k-points) on 4 vCPUs (AMD EPYC), summing to 21 s.", "Together these used 16 vCPU-minutes."]}}